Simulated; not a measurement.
{"material": "amorphous Lu₀.₉Al₀.₁O₁.₅ on monolayer MoS₂", "family": "amorphous insulators on monolayer channels", "design": {"channel": "MoS2", "host": "Lu", "guest": "Al", "share": 0.1, "nitrogen": 0}, "what": "one periodic stack of amorphous Lu₀.₉Al₀.₁O₁.₅ and monolayer MoS₂, with two interfaces", "formula": "Al4Lu40Mo12H8O70S24", "method": "A stack is periodic, with one perfect trigonal prismatic sheet of 12 formula units between the two faces of a film of the insulator. The film was melted and quenched alone by the learned potential PET-MAD, with every mass set to 25 u, and four hydrogens on each face, which extra anions balance (two H₂O in an oxide). Restraints kept it within 21 Å, the anions apart, and each hydrogen on an anion near its face. That potential, with D3's dispersion, laid the sheet on the film and set the stack's height. Then r²SCAN+rVV10 relaxed its atoms for up to about eight steps at Γ, and r²SCAN at one other k-point lined up the sheet and the film's middle by the potentials at their atoms. The insulator's edges are medians over 6 cells of the glass alone, which PET-MAD quenched and r²SCAN relaxed. They are from PBE0 with 1/ε∞ of exact exchange, in one snapshot of PET-MAD's zero-point and 300 K vibrations. The sheet is cut from the 2H crystal, as r²SCAN+rVV10 relaxes that. Its edges are the free sheet's in HSE06, each moved as spin–orbit coupling moves r²SCAN's. The code is our DFT code, but for the crystal, the spin–orbit shifts and the glass's ε∞, which are VASP's.", "check_against_measurements": {"summary": "This method failed its check, against 20 barriers for holes by photoemission on MoS₂ and WS₂ of one or more layers. A change of insulator was 1.31 eV off (root mean square), where 0.5 was allowed and predicting no change gives 1.28. The values were 1.0 eV off, and the worst, one each of TiO₂ and ZnO, 2.5 eV. Three changes of channel on silica were 0.95 eV off, against 0.57. Six conduction edges by internal photoemission were from 0.4 eV too low to 1.4 eV too high. These figures are from before hydrogen was tethered to the anions in the melt. The channel's gap, which the barrier for electrons subtracts, is unchecked, as are the density, the permittivity and the bonds.", "properties": {}}, "caveats": ["The barriers rest on the dipoles of the film's faces, which the potential and the assumed amount of hydrogen set, and the standard errors leave that out. The potential feels no long-range field, and nothing keeps a film unpolarised. So a stack's barriers are for the film's middle, between faces whose own can differ by 2 eV. An insulator that is grown on a sheet may meet it quite differently, and its screening of the sheet's gap isn't included.", "A stack has a gap if r²SCAN gives it over 0.3 eV at its one k-point. The others are averaged in, and the mean is unsound if they are the majority.", "By our own rule, a cell is partly crystallised if its cations' strongest Bragg peak is over half a perfect crystal's. Glassy ones have 0.15 to 0.4 of it, and some lie between.", "The hybrid's gaps of these glasses can miss those of real films by about 2 eV either way. Silica's is 9.9 eV against a measured 8.9 (Afanas'ev and Stesmans, 2000).", "The quick quench leaves defects in some films, such as molecules of water, or silicon with under four anions."], "this_stack": {"electron_barrier_ev": 3.402, "hole_barrier_ev": 0.231, "r2scan_gap_at_one_k_point_ev": 1.049}, "mean_of_all_stacks": {"electron_barrier_ev": 3.189, "hole_barrier_ev": 0.446, "percent_with_a_gap": 100.0}, "partly_crystallised": false, "strongest_bragg_peak_of_the_cations": 0.295, "closest_pair_across_without_hydrogen": {"atoms": "S–O", "angstrom": 2.74}, "hydrogens_on_no_anion": 0, "oxygens_with_two_or_more_hydrogens": 0, "quench_ps": 15.0, "structure_from_learned_potential": {"lattice_angstrom": [[11.0, 0.0, 0.0], [-5.5, 9.526, 0.0], [0.0, 0.0, 22.472]], "sites_fractional": [["Mo", 0.1435, 0.6712, 0.0489], ["S", 0.8088, 0.337, 0.9776], ["S", 0.8081, 0.3385, 0.1166], ["Mo", 0.3118, 0.0056, 0.0494], ["S", 0.9752, 0.6705, 0.9798], ["S", 0.9716, 0.6688, 0.1147], ["Mo", 0.1421, 0.1732, 0.0498], ["S", 0.8099, 0.838, 0.978], ["S", 0.8083, 0.8385, 0.117], ["Mo", 0.3088, 0.5052, 0.0491], ["S", 0.9774, 0.1736, 0.979], ["S", 0.9729, 0.1728, 0.1164], ["Mo", 0.4782, 0.8383, 0.0494], ["S", 0.1428, 0.5058, 0.9795], ["S", 0.1409, 0.5044, 0.1182], ["Mo", 0.4771, 0.3382, 0.0477], ["S", 0.144, 0.0088, 0.9828], ["S", 0.1417, 0.004, 0.1187], ["Mo", 0.6413, 0.6694, 0.048], ["S", 0.3081, 0.338, 0.9796], ["S", 0.3106, 0.3389, 0.118], ["Mo", 0.8078, 0.0049, 0.0475], ["S", 0.4751, 0.6712, 0.98], ["S", 0.4769, 0.6711, 0.1187], ["Mo", 0.6429, 0.1712, 0.0474], ["S", 0.3136, 0.8387, 0.9811], ["S", 0.3111, 0.8385, 0.1181], ["Mo", 0.8049, 0.5015, 0.0467], ["S", 0.4756, 0.1706, 0.9784], ["S", 0.4784, 0.1736, 0.1172], ["Mo", 0.9747, 0.838, 0.0484], ["S", 0.6399, 0.5037, 0.9778], ["S", 0.6419, 0.5039, 0.1169], ["Mo", 0.9748, 0.3396, 0.0478], ["S", 0.6414, 0.0033, 0.9785], ["S", 0.6436, 0.0064, 0.1175], ["Lu", 0.8793, 0.2248, 0.5471], ["O", 0.0706, 0.5997, 0.7934], ["O", 0.1862, 0.1162, 0.4102], ["O", 0.0989, 0.3166, 0.778], ["O", 0.4494, 0.403, 0.4993], ["Lu", 0.5595, 0.9072, 0.301], ["Al", 0.6822, 0.9019, 0.6226], ["Lu", 0.2757, 0.4744, 0.4926], ["O", 0.261, 0.3804, 0.5847], ["O", 0.8898, 0.0088, 0.3548], ["Lu", 0.5915, 0.8283, 0.757], ["O", 0.8264, 0.3046, 0.7897], ["Lu", 0.1324, 0.5578, 0.2769], ["O", 0.6256, 0.3017, 0.5778], ["O", 0.973, 0.4677, 0.5649], ["Lu", 0.4187, 0.8505, 0.5689], ["O", 0.6521, 0.7235, 0.8218], ["Lu", 0.8609, 0.5377, 0.7637], ["O", 0.0429, 0.2703, 0.3711], ["O", 0.096, 0.0645, 0.8372], ["Lu", 0.7064, 0.398, 0.4871], ["O", 0.5279, 0.2322, 0.4315], ["Lu", 0.2225, 0.1202, 0.7488], ["O", 0.421, 0.9988, 0.6453], ["O", 0.9897, 0.8555, 0.6008], ["Lu", 0.3918, 0.5727, 0.6391], ["O", 0.7931, 0.2706, 0.47], ["O", 0.7845, 0.9956, 0.809], ["O", 0.1787, 0.5207, 0.6673], ["Lu", 0.8685, 0.8826, 0.8443], ["O", 0.7921, 0.5864, 0.5427], ["O", 0.9388, 0.4203, 0.3189], ["O", 0.5066, 0.7983, 0.6464], ["O", 0.3417, 0.7186, 0.304], ["Lu", 0.6124, 0.6246, 0.5307], ["Lu", 0.9989, 0.1175, 0.4429], ["Lu", 0.9917, 0.4124, 0.4197], ["O", 0.4326, 0.9408, 0.484], ["Lu", 0.4956, 0.421, 0.406], ["O", 0.6711, 0.1266, 0.344], ["O", 0.2923, 0.092, 0.5461], ["O", 0.6588, 0.3329, 0.7041], ["O", 0.5464, 0.5112, 0.6158], ["O", 0.9414, 0.7715, 0.7892], ["Lu", 0.4133, 0.5582, 0.3097], ["O", 0.649, 0.6182, 0.4396], ["O", 0.6238, 0.7448, 0.3062], ["O", 0.4599, 0.0413, 0.2524], ["O", 0.6793, 0.4395, 0.8208], ["O", 0.0205, 0.0731, 0.7094], ["O", 0.1451, 0.9059, 0.7094], ["O", 0.8595, 0.7617, 0.3544], ["Lu", 0.6507, 0.1719, 0.6455], ["O", 0.8947, 0.5419, 0.4349], ["Al", 0.0714, 0.5698, 0.6275], ["Lu", 0.859, 0.5734, 0.3371], ["O", 0.7339, 0.6183, 0.7127], ["O", 0.8605, 0.6777, 0.2456], ["O", 0.7395, 0.8255, 0.5699], ["O", 0.5416, 0.8557, 0.3953], ["Lu", 0.1759, 0.2103, 0.3195], ["Lu", 0.8545, 0.882, 0.2744], ["O", 0.8832, 0.2237, 0.6496], ["O", 0.1111, 0.7225, 0.3439], ["O", 0.2685, 0.1802, 0.6568], ["Lu", 0.4076, 0.2957, 0.5838], ["O", 0.4264, 0.6606, 0.542], ["Lu", 0.7373, 0.5032, 0.6339], ["Lu", 0.2047, 0.2896, 0.8501], ["Lu", 0.873, 0.1814, 0.3051], ["O", 0.759, 0.9076, 0.6913], ["Lu", 0.1654, 0.8151, 0.7886], ["Al", 0.4265, 0.9617, 0.722], ["O", 0.1871, 0.7416, 0.5889], ["O", 0.3577, 0.5061, 0.3992], ["O", 0.7818, 0.0197, 0.4659], ["O", 0.3709, 0.3112, 0.7969], ["Lu", 0.3062, 0.7799, 0.4072], ["Lu", 0.0939, 0.2219, 0.6365], ["O", 0.3054, 0.5186, 0.8506], ["O", 0.1635, 0.8616, 0.8828], ["O", 0.6128, 0.0553, 0.7325], ["O", 0.3787, 0.0554, 0.7728], ["Lu", 0.5955, 0.2364, 0.7877], ["Lu", 0.7261, 0.8232, 0.405], ["Lu", 0.5233, 0.2031, 0.3309], ["O", 0.6568, 0.4187, 0.3474], ["Lu", 0.5599, 0.5253, 0.7818], ["Lu", 0.6278, 0.0622, 0.4375], ["O", 0.1156, 0.7074, 0.2215], ["Lu", 0.8848, 0.1507, 0.7448], ["Lu", 0.208, 0.955, 0.6188], ["Lu", 0.0208, 0.6632, 0.5109], ["O", 0.9841, 0.0968, 0.5614], ["O", 0.1731, 0.5917, 0.458], ["O", 0.1162, 0.9787, 0.297], ["O", 0.9364, 0.8917, 0.4701], ["O", 0.3969, 0.3221, 0.3196], ["O", 0.1634, 0.8401, 0.4576], ["O", 0.0584, 0.3116, 0.4872], ["Lu", 0.059, 0.8864, 0.3882], ["Lu", 0.2223, 0.5458, 0.7641], ["Al", 0.9161, 0.9154, 0.5467], ["O", 0.9488, 0.5872, 0.6722], ["O", 0.6617, 0.0294, 0.5811], ["O", 0.0177, 0.1346, 0.2497], ["Lu", 0.2374, 0.888, 0.2791], ["O", 0.744, 0.9988, 0.2517], ["Lu", 0.9145, 0.8342, 0.696], ["O", 0.3589, 0.9852, 0.3628], ["O", 0.4362, 0.5948, 0.7326], ["O", 0.3554, 0.7982, 0.7579], ["Lu", 0.3266, 0.0613, 0.4597], ["O", 0.2183, 0.4267, 0.2708], ["H", 0.0206, 0.697, 0.2233], ["H", 0.0364, 0.1711, 0.2098], ["H", 0.4897, 0.0702, 0.2119], ["H", 0.8028, 0.6212, 0.2131], ["H", 0.3624, 0.5904, 0.8814], ["H", 0.1531, 0.944, 0.8898], ["H", 0.0962, 0.7859, 0.9086], ["H", 0.8829, 0.3353, 0.8252]]}, "structure_after_r2scan": {"lattice_angstrom": [[11.0, 0.0, 0.0], [-5.5, 9.526, 0.0], [0.0, 0.0, 22.472]], "sites_fractional": [["Mo", 0.1437, 0.7007, 0.0472], ["S", 0.8093, 0.3667, 0.977], ["S", 0.81, 0.3689, 0.1167], ["Mo", 0.3104, 0.0339, 0.0489], ["S", 0.9757, 0.7003, 0.9774], ["S", 0.9749, 0.7001, 0.1144], ["Mo", 0.1423, 0.2008, 0.0496], ["S", 0.8095, 0.8672, 0.9778], ["S", 0.8102, 0.8679, 0.1172], ["Mo", 0.3092, 0.5341, 0.0481], ["S", 0.978, 0.2018, 0.9779], ["S", 0.9743, 0.2022, 0.1171], ["Mo", 0.4783, 0.8678, 0.0492], ["S", 0.1441, 0.5349, 0.9777], ["S", 0.1426, 0.5342, 0.117], ["Mo", 0.476, 0.367, 0.0476], ["S", 0.1461, 0.0375, 0.9806], ["S", 0.1423, 0.033, 0.1189], ["Mo", 0.6424, 0.6997, 0.0477], ["S", 0.3078, 0.3661, 0.9791], ["S", 0.3104, 0.3683, 0.1183], ["Mo", 0.8096, 0.035, 0.0476], ["S", 0.4761, 0.7011, 0.979], ["S", 0.4769, 0.6996, 0.1184], ["Mo", 0.6435, 0.2005, 0.0473], ["S", 0.3147, 0.8691, 0.9798], ["S", 0.309, 0.8657, 0.1179], ["Mo", 0.8079, 0.5334, 0.0461], ["S", 0.4753, 0.1992, 0.9782], ["S", 0.478, 0.2018, 0.1174], ["Mo", 0.9771, 0.8683, 0.0473], ["S", 0.6408, 0.5333, 0.9772], ["S", 0.643, 0.5333, 0.1168], ["Mo", 0.9767, 0.3687, 0.047], ["S", 0.6425, 0.0333, 0.9783], ["S", 0.6452, 0.036, 0.1181], ["Lu", 0.8837, 0.2239, 0.5489], ["O", 0.0741, 0.5968, 0.7991], ["O", 0.1767, 0.0919, 0.4102], ["O", 0.095, 0.3176, 0.7848], ["O", 0.4419, 0.3887, 0.4995], ["Lu", 0.5556, 0.8931, 0.2989], ["Al", 0.686, 0.8953, 0.6219], ["Lu", 0.2731, 0.4625, 0.4939], ["O", 0.2559, 0.3663, 0.5869], ["O", 0.8902, 0.9916, 0.351], ["Lu", 0.5887, 0.8177, 0.7534], ["O", 0.8353, 0.3, 0.7916], ["Lu", 0.1271, 0.5485, 0.2747], ["O", 0.6265, 0.293, 0.5792], ["O", 0.9758, 0.4572, 0.568], ["Lu", 0.4194, 0.8394, 0.5692], ["O", 0.6375, 0.7044, 0.8257], ["Lu", 0.8682, 0.5356, 0.7664], ["O", 0.0413, 0.2532, 0.3701], ["O", 0.0948, 0.0691, 0.8453], ["Lu", 0.7021, 0.3837, 0.4865], ["O", 0.5225, 0.2165, 0.4318], ["Lu", 0.2344, 0.1208, 0.7484], ["O", 0.4233, 0.9887, 0.6476], ["O", 0.9895, 0.8569, 0.6072], ["Lu", 0.3904, 0.5617, 0.6396], ["O", 0.7918, 0.2579, 0.4709], ["O", 0.784, 0.9773, 0.8078], ["O", 0.1838, 0.5225, 0.67], ["Lu", 0.8465, 0.8547, 0.848], ["O", 0.793, 0.5757, 0.543], ["O", 0.9356, 0.4031, 0.3172], ["O", 0.5119, 0.7902, 0.6483], ["O", 0.3361, 0.7091, 0.3029], ["Lu", 0.6117, 0.6118, 0.5317], ["Lu", 0.9949, 0.1013, 0.4447], ["Lu", 0.99, 0.3956, 0.4182], ["O", 0.4295, 0.9243, 0.4834], ["Lu", 0.4863, 0.4074, 0.406], ["O", 0.6662, 0.1111, 0.3426], ["O", 0.2912, 0.0758, 0.5484], ["O", 0.6651, 0.3267, 0.7053], ["O", 0.5455, 0.4989, 0.6174], ["O", 0.9432, 0.7664, 0.7952], ["Lu", 0.4055, 0.5426, 0.3073], ["O", 0.6406, 0.6039, 0.44], ["O", 0.6159, 0.7259, 0.303], ["O", 0.4555, 0.0251, 0.2513], ["O", 0.6813, 0.4322, 0.8219], ["O", 0.0294, 0.073, 0.7158], ["O", 0.1504, 0.9011, 0.715], ["O", 0.8488, 0.739, 0.3543], ["Lu", 0.6503, 0.1611, 0.6457], ["O", 0.8909, 0.5255, 0.4339], ["Al", 0.0736, 0.5645, 0.6296], ["Lu", 0.8519, 0.5519, 0.3378], ["O", 0.739, 0.6153, 0.7149], ["O", 0.8515, 0.6533, 0.2434], ["O", 0.7362, 0.8131, 0.5694], ["O", 0.5368, 0.8425, 0.3925], ["Lu", 0.164, 0.1755, 0.3207], ["Lu", 0.8412, 0.8521, 0.2746], ["O", 0.8866, 0.2103, 0.6506], ["O", 0.1035, 0.7047, 0.3422], ["O", 0.2721, 0.1686, 0.6577], ["Lu", 0.4083, 0.2835, 0.5839], ["O", 0.4231, 0.6482, 0.5442], ["Lu", 0.7401, 0.4957, 0.6351], ["Lu", 0.2117, 0.3031, 0.8518], ["Lu", 0.8709, 0.1655, 0.304], ["O", 0.7662, 0.906, 0.6905], ["Lu", 0.1723, 0.8132, 0.7965], ["Al", 0.4298, 0.9575, 0.7246], ["O", 0.1867, 0.7334, 0.5897], ["O", 0.349, 0.4939, 0.3978], ["O", 0.7764, 0.9987, 0.4611], ["O", 0.3684, 0.3106, 0.7993], ["Lu", 0.3035, 0.7633, 0.4063], ["Lu", 0.0902, 0.1972, 0.6341], ["O", 0.3122, 0.5301, 0.8552], ["O", 0.1901, 0.9037, 0.8805], ["O", 0.6179, 0.0477, 0.734], ["O", 0.3904, 0.0589, 0.7738], ["Lu", 0.6087, 0.23, 0.7887], ["Lu", 0.7189, 0.8078, 0.4042], ["Lu", 0.5164, 0.1867, 0.3317], ["O", 0.6476, 0.403, 0.3479], ["Lu", 0.563, 0.5147, 0.7787], ["Lu", 0.6256, 0.0478, 0.4373], ["O", 0.1106, 0.6968, 0.2176], ["Lu", 0.885, 0.1417, 0.7454], ["Lu", 0.2083, 0.9397, 0.6218], ["Lu", 0.0214, 0.6458, 0.5095], ["O", 0.9788, 0.0826, 0.5577], ["O", 0.1672, 0.5769, 0.4587], ["O", 0.1009, 0.9563, 0.2936], ["O", 0.9331, 0.8733, 0.4715], ["O", 0.384, 0.3022, 0.3194], ["O", 0.1606, 0.8231, 0.4569], ["O", 0.057, 0.2994, 0.4869], ["Lu", 0.0488, 0.8637, 0.3894], ["Lu", 0.2237, 0.5456, 0.7648], ["Al", 0.9132, 0.8997, 0.5476], ["O", 0.952, 0.5825, 0.6747], ["O", 0.6632, 0.0219, 0.5806], ["O", 0.032, 0.1618, 0.2437], ["Lu", 0.2319, 0.8738, 0.28], ["O", 0.7441, 0.9807, 0.249], ["Lu", 0.9198, 0.8328, 0.7008], ["O", 0.3496, 0.9704, 0.3622], ["O", 0.4358, 0.5866, 0.7338], ["O", 0.3615, 0.795, 0.761], ["Lu", 0.3214, 0.0447, 0.4611], ["O", 0.2255, 0.4341, 0.2559], ["H", 0.014, 0.6818, 0.2214], ["H", 0.0968, 0.2548, 0.2279], ["H", 0.4881, 0.0539, 0.2112], ["H", 0.7819, 0.5894, 0.2157], ["H", 0.4078, 0.6025, 0.8633], ["H", 0.1344, 0.0148, 0.8644], ["H", 0.1193, 0.8318, 0.9053], ["H", 0.9103, 0.3393, 0.8204]]}, "definitions": "The barrier for holes is the channel's valence edge less the insulator's, and that for electrons is the insulator's conduction edge less the channel's. By our own rule, the glass's valence edge passes over one filled level for every 20 anions, which in oxides usually puts it 0.2 to 0.7 eV under the highest, and with nitrogen can put it further. Its conduction edge passes over up to as many empty levels that are spread over fewer than ten atoms.", "run_times": ["r²SCAN and HSE06 on the channel in our DFT code, 2 runs (3 to 12 atoms): 8 to 30 s each on 16 vCPUs (AMD EPYC, Intel Xeon).", "melt, quench and vibrations of the glass with PET-MAD, 6 runs (100 atoms): 1,459 to 2,030 s each on 4 vCPUs (AMD EPYC, Intel Xeon).", "r²SCAN relaxation of the glass in our DFT code, 6 runs (100 atoms): 178 to 624 s each on 16 vCPUs (AMD EPYC, Intel Xeon).", "levels of the glass in our DFT code, once with HSE06 and twice with dielectric-dependent PBE0, 6 runs (100 atoms): 453 to 827 s each on 16 vCPUs (AMD EPYC, Intel Xeon).", "melt and quench of the film with PET-MAD, 16 runs (122 atoms): 729 to 2,105 s each on 4 vCPUs (AMD EPYC, Intel Xeon).", "relaxation of the sheet on the film with PET-MAD and D3, 16 runs (158 atoms): 280 to 616 s each on 4 vCPUs (AMD EPYC, Intel Xeon).", "r²SCAN+rVV10 relaxation of the stack in our DFT code, 16 runs (158 atoms): 95 to 241 s each on 16 vCPUs (AMD EPYC, Intel Xeon)."]}